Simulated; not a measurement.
{"formula": "ZrIrAs", "space_group": "F-43m", "property": "electronic permittivity and Born charges", "method": {"name": "HSE06 perturbation theory, with the ions held, on the structure from r²SCAN", "program": "dft", "known_error": "In our tests of HSE06 on 19 crystals without moments, the electronic permittivity was typically 2% from the measured one, and at worst 35% too low."}, "notes": ["The indices and the reflectance, at normal incidence, hold well below the gap and above the vibrations, and the polarisability is by Clausius and Mossotti's relation.", "The structure's stability wasn't tested in HSE06.", "The values leave out spin–orbit coupling.", "The remaining notes are on the crystal's structure and ground state.", "With spin–orbit coupling a gap in r²SCAN is usually too narrow, so it needn't be nearer the real one than the gap without."], "caution": "Some of these results are doubtful; see the notes after them.", "structure": {"cell": {"a": 6.123}, "sites": [["Zr", "4a", 0, 0, 0], ["Ir", "4c", 0.25, 0.25, 0.25], ["As", "4b", 0.5, 0.5, 0.5]], "relaxed_in": "r²SCAN", "starting_structure": "a calculated one from the Materials Project"}, "values": {"electronic_permittivity": 15.0, "refractive_index": 3.87, "principal_refractive_indices": [3.868, 3.868, 3.868], "birefringence": 0.0, "reflectance_below_the_gap": 0.347, "electronic_polarisability_Å3_per_formula_unit": 11.3, "electronic_permittivity_tensor": [[15.0, 0, 0], [0, 15.0, 0], [0, 0, 15.0]], "born_charges_e": [{"site": "Zr", "mean": 3.22}, {"site": "Ir", "mean": -4.62}, {"site": "As", "mean": 1.4}]}, "ground_state": {"method": "r²SCAN", "program": "dft", "energy_above_hull_meV_per_atom": 0, "magnetic_order": "none"}, "notes_on_the_results": {"notes": ["Where the gap without exact exchange is narrow or closed, as it is here, HSE06's electronic permittivity can be far off.", "The remaining notes are on the crystal's structure and ground state.", "At its size, the gap in r²SCAN is typically 20 to 40% too narrow, by our tests, and can be under half the real one."]}, "run_times": {"this_property": ["HSE06 single point (3 atoms, 5×5×5 k-mesh): 7 s on 16 vCPUs (AMD EPYC).", "HSE06 DFPT permittivity and Born charges with their ground state (3 atoms, 5×5×5 k-mesh, 6×6×6 k-mesh for the field's response in a reduced basis, 10×10×10 k-mesh for the sum of the electric susceptibility, 3×3×3 k-mesh for the exact exchange in that response): 69 s on 16 vCPUs (AMD EPYC).", "Together these used 20 vCPU-minutes."]}}